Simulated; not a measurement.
{"series": "cyclo[C(CHCH2)CHCHCHCH]* → cyclo[C(CHCH2)CCHCHCH]* + H*, on the clean faces of conductors", "what_changes": "the face", "about": "These values are gathered from the members' own records, and the series may have further members that aren't given here. A pair of members is compared in the methods that have both. The methods disagree on it if two put it in opposite orders, each by more than any stated margin, and it's otherwise too close to tell if one is within that margin. Signs are counted likewise. A percentage is null where the mean size is within the margin. Agreement between methods doesn't show that they're right.", "quantities": [{"quantity": "the reaction's energy, in eV", "methods_and_checks": ["Plane-wave PAW DFT. rev-vdW-DF2 made the structures and vibrations, from starts that learned potentials proposed, and r²SCAN+rVV10, optB88-vdW and RPBE are single points on those structures. optB88-vdW is close kin to rev-vdW-DF2, so their agreement shows little, and RPBE has no dispersion, so it binds large fragments too weakly. A star marks what is adsorbed. Each fragment is alone in its cell on a clean face, where a film that grows is crowded and rough. Energies are electronic, with no zero-point energy unless they say so. Against 9 binding energies of H, O and small molecules on Ru, Rh and Ir, derived from measurements, the mean absolute error was 0.33 eV (29% of the mean size) in rev-vdW-DF2, 0.49 (43%) in r²SCAN+rVV10, 0.33 (29%) in optB88-vdW and 0.29 (25%) in RPBE. In rev-vdW-DF2, all of them were too strong. RPBE's error is mostly that of NH₃ and two alkanes, which it binds too weakly or not at all. In rev-vdW-DF2, 7 differences between them of over 0.2 eV (0.61 on average) were 25% off, and 100% had the right sign. So rev-vdW-DF2 missed our pass mark (0.2 eV and 25%, with differences under 50% off and 85% right in sign). Trends between faces are barely tested. No measured case had a halogen, a precursor or a large ligand, or was on Mo or a compound."], "members": [{"member": "IrSi(011)", "rev-vdW-DF2": 0.02, "r²SCAN+rVV10": -0.15, "optB88-vdW": 0.18, "RPBE": 0.15}, {"member": "NiAl(100)", "rev-vdW-DF2": 0.32, "r²SCAN+rVV10": 0.39, "optB88-vdW": 0.21, "RPBE": 0.25}], "agreement": {"margin": 0.05, "all methods but RPBE": {"on_each_member's_sign": {"agree": 1, "disagree": 1}, "on_each_pair's_order": {"agree": 0, "disagree": 0, "too_close_to_tell": 1}}, "all methods": {"on_each_member's_sign": {"agree": 1, "disagree": 1}, "on_each_pair's_order": {"agree": 0, "disagree": 0, "too_close_to_tell": 1}}, "r²SCAN+rVV10 against rev-vdW-DF2": {"on_each_member's_sign": {"agree": 1, "disagree": 0, "too_close_to_tell": 1}, "on_each_pair's_order": {"agree": 1, "disagree": 0}, "mean_difference": -0.05, "mean_absolute_difference_as_percent_of_the_mean_size": 70.6, "mean_absolute_difference_in_changes_between_members_as_percent_of_their_mean_size": 80.0}, "optB88-vdW against rev-vdW-DF2": {"on_each_member's_sign": {"agree": 1, "disagree": 0, "too_close_to_tell": 1}, "on_each_pair's_order": {"agree": 0, "disagree": 0, "too_close_to_tell": 1}, "mean_difference": 0.025, "mean_absolute_difference_as_percent_of_the_mean_size": 79.4, "mean_absolute_difference_in_changes_between_members_as_percent_of_their_mean_size": 90.0}, "RPBE against rev-vdW-DF2": {"on_each_member's_sign": {"agree": 1, "disagree": 0, "too_close_to_tell": 1}, "on_each_pair's_order": {"agree": 1, "disagree": 0}, "mean_difference": 0.03, "mean_absolute_difference_as_percent_of_the_mean_size": 58.8, "mean_absolute_difference_in_changes_between_members_as_percent_of_their_mean_size": 66.7}}}, {"quantity": "the barrier, as the rise from the reactants to the highest of them, the top and the products, in eV", "methods_and_checks": ["Plane-wave PAW DFT. rev-vdW-DF2 made the structures and vibrations, from starts that learned potentials proposed, and r²SCAN+rVV10, optB88-vdW and RPBE are single points on those structures. optB88-vdW is close kin to rev-vdW-DF2, so their agreement shows little, and RPBE has no dispersion, so it binds large fragments too weakly. A star marks what is adsorbed. Each fragment is alone in its cell on a clean face, where a film that grows is crowded and rough. Energies are electronic, with no zero-point energy unless they say so. Against 15 barriers of small molecules on Ru, Rh, Ir and NiAl, derived from measurements (three are those of functionals that match molecular beams, one of them RPBE), the mean absolute error was 0.41 eV (46% of the mean size) in rev-vdW-DF2, 0.50 (55%) in r²SCAN+rVV10, 0.35 (39%) in optB88-vdW and 0.16 (18%) in RPBE. On average rev-vdW-DF2 put the 7 from the gas 0.56 eV (77%) too low, the 5 splittings on the surface 0.29 eV (31%) too low and the 3 recombinations 0.28 eV (22%) too high. In rev-vdW-DF2, 29 differences between them of over 0.2 eV (0.87 on average) were 58% off, and 86% had the right sign. So rev-vdW-DF2 missed our pass mark (0.2 eV and 25%, with differences under 50% off and 85% right in sign). RPBE met it. Trends between faces are barely tested. No measured case had a halogen, a precursor or a large ligand, or was on Mo or a silicide."], "members": [{"member": "IrSi(011)", "rev-vdW-DF2": 1.19, "r²SCAN+rVV10": 1.31, "optB88-vdW": 1.14, "RPBE": 1.03}, {"member": "NiAl(100)", "rev-vdW-DF2": 2.04, "r²SCAN+rVV10": 2.21, "optB88-vdW": 2.01, "RPBE": 1.98}], "agreement": {"margin": 0.05, "all methods but RPBE": {"on_each_member's_sign": {"agree": 2, "disagree": 0}, "on_each_pair's_order": {"agree": 1, "disagree": 0}}, "all methods": {"on_each_member's_sign": {"agree": 2, "disagree": 0}, "on_each_pair's_order": {"agree": 1, "disagree": 0}}, "r²SCAN+rVV10 against rev-vdW-DF2": {"on_each_member's_sign": {"agree": 2, "disagree": 0}, "on_each_pair's_order": {"agree": 1, "disagree": 0}, "mean_difference": 0.145, "mean_absolute_difference_as_percent_of_the_mean_size": 9.0, "mean_absolute_difference_in_changes_between_members_as_percent_of_their_mean_size": 5.9}, "optB88-vdW against rev-vdW-DF2": {"on_each_member's_sign": {"agree": 2, "disagree": 0}, "on_each_pair's_order": {"agree": 1, "disagree": 0}, "mean_difference": -0.04, "mean_absolute_difference_as_percent_of_the_mean_size": 2.5, "mean_absolute_difference_in_changes_between_members_as_percent_of_their_mean_size": 2.4}, "RPBE against rev-vdW-DF2": {"on_each_member's_sign": {"agree": 2, "disagree": 0}, "on_each_pair's_order": {"agree": 1, "disagree": 0}, "mean_difference": -0.11, "mean_absolute_difference_as_percent_of_the_mean_size": 6.8, "mean_absolute_difference_in_changes_between_members_as_percent_of_their_mean_size": 11.8}}}]}